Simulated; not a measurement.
{"material": "C2/m TaSb₂(20-1) on Pnma Co₂Si(001)", "family": "joints between two conductors", "design": {"substrate": "Co2Si", "film": "TaSb2", "fit": 1}, "method": "One abrupt interface between two stoichiometric slabs in vacuum, at 0 K, with the film strained to the substrate. Indices are on the axes of each space group's standard setting. Each crystal was relaxed beforehand in r²SCAN+rVV10 in VASP. The learned potential PET-MAD ranked its faces and endings, and with D3 chose the arrangement, and but for magnetic metals and some other magnets set the film's thinning and inner displacements and each slab's far face, which DFT holds as they are. r²SCAN+rVV10 in our DFT code (PAW, 480 eV, dipole correction) relaxed up to 6 Å on each side of the interface, and the same atoms of each slab alone, for up to three pairs of endings. The values are those of the pair with the highest work of separation less the cost of its two cuts, which is the potential's less what the bare slabs gain in DFT.", "check_against_measurements": {"summary": "The works were compared with published values for 30 pairs. The 6 pairs of solid elements, whose values rest on estimated surface energies, were 0.27 J/m² off (root mean square), but the 24 of a metal on a carbide, nitride or boride, mostly measured as liquid drops and then raised by 28% (the median by which the solid metals' calculated surface energies exceed their liquids' measured surface tensions), were 1.3 J/m² too high on average, and their differences hardly beat predicting none (1.15 against 1.26 J/m²). The work functions of 41 faces, nearly all of elements, were 0.31 eV off, and 0.11 eV too low on average. Works between other compounds, and the distance, are unchecked. About a fifth of the library was added after this comparison: most of its magnets, ordered alloys and semimetals, every crystal of over 24 atoms, and those with Pr, Nd or a noble gas.", "properties": {"work of separation": {"bar": "missed, with an error in a change of 1.18 J/m², against a bar of 0.45 and 1.44 for predicting no change", "least_change_taken_as_resolved": "1.45 J/m²"}, "contact potential": {"bar": "missed, with an error in a change of 0.41 eV, against a bar of 0.30 and 0.82 for predicting no change", "least_change_taken_as_resolved": "0.45 eV"}}}, "warnings": ["Co₂Si is taken to have no magnetic order, and so has no spin here, whether or not r²SCAN would give it a moment.", "Nothing tests how far the two crystals would react in time, or whether this interface could be grown. Other faces, endings or oxygen contents can give very different values."], "caution": "Some of these results are doubtful; see the notes after them.", "substrate": {"formula": "Co2Si", "space_group": "Pnma", "lattice_lengths_A": [4.798, 3.659, 6.982], "face": "(001)", "cells_in_the_ending": 1, "outer_planes_before_relaxing": "CoSi, Co at 1.1 Å, Co at 1.5 Å, CoSi at 2.4 Å", "on_the_relaxed_bare_face": "each element's outermost atom lies at a depth of 0.0 Å for Co and 0.2 Å for Si", "bare_work_function_eV": 4.79}, "film": {"formula": "TaSb2", "space_group": "C2/m", "lattice_lengths_A": [10.245, 3.672, 8.328], "face": "(20-1)", "cells_in_the_ending": 1, "outer_planes_before_relaxing": "Sb, Sb at 0.3 Å, Ta at 1.0 Å, Ta at 2.1 Å", "on_the_relaxed_bare_face": "each element's outermost atom lies at a depth of 0.0 Å for Sb and 1.0 Å for Ta", "note": "The lattice lengths are the unstrained crystal's, and the bare levels the strained film's.", "bare_work_function_eV": 4.89}, "fit": "2 cells of TaSb₂(20-1) on 3 of Co₂Si(001), with [010] along [010], in 52.7 Å² and 108 atoms; the film is strained by −0.3% and −0.5% in the plane and +0.5% along its normal", "values": {"work_of_separation_J_per_m2": 2.5, "shortest_distance_across_A": 2.42, "contact_potential_eV": 0.11}, "standard_errors": {}, "definitions": {"work_of_separation_J_per_m2": "The energy to part the interface into two relaxed slabs, with the film still strained.", "shortest_distance_across_A": "The shortest distance between an atom of the substrate and one of the film.", "contact_potential_eV": "The film's work function less the substrate's, on the bare faces that join."}, "search": ["the learned potential PET-MAD, with D3's dispersion, relaxed 32 placings, and has a work of separation of 2.68 J/m² for this one", "Co₂Si ends, before relaxing and in one cell of its face, in CoSi, Co at 1.1 Å, Co at 1.5 Å, CoSi at 2.4 Å", "TaSb₂ ends, before relaxing and in one cell of its face, in Sb, Sb at 0.3 Å, Ta at 1.0 Å, Ta at 2.1 Å"], "other_endings": [], "bonding": "shortest distance across 2.42 Å (Sb–Co, the film's atom first); contacts within 1.17 times their covalent radii and 0.7 Å of both atoms' shortest: Sb–Co 15.2 per nm² at 2.42–2.94 Å, Sb–Si 3.8 per nm² at 2.55–2.59 Å, Ta–Si 1.9 per nm² at 2.83 Å, Ta–Co 1.9 per nm² at 3.05 Å", "structure": {"cell_A": [[3.659, 0.0, 0.0], [0.0, 14.393, 0.0], [0.0, 0.0, 40.96]], "symbols": "Co Si Co Co Si Co Co Si Co Co Si Co Co Si Co Co Si Co Co Si Co Co Si Co Co Si Co Co Si Co Co Si Co Co Si Co Co Si Co Co Si Co Co Si Co Co Si Co Co Si Co Co Si Co Co Si Co Co Si Co Co Si Co Co Si Co Co Si Co Co Si Co Sb Sb Ta Ta Sb Sb Sb Sb Ta Ta Sb Sb Sb Sb Ta Ta Sb Sb Sb Sb Ta Ta Sb Sb Sb Sb Ta Ta Sb Sb Sb Sb Ta Ta Sb Sb", "substrate_atoms": 72, "positions_from_the_learned_potential_A": [[0.91, 1.4, 6.64], [0.91, 3.73, 6.79], [2.74, 0.18, 7.56], [2.74, 2.61, 7.91], [0.91, 1.5, 8.82], [0.91, 3.97, 9.09], [2.74, 0.81, 9.93], [2.74, 3.32, 10.21], [0.92, 2.22, 11.03], [0.91, 4.62, 11.46], [2.74, 0.95, 12.22], [2.74, 3.22, 12.51], [0.91, 1.57, 13.42], [0.91, 3.84, 13.7], [2.74, 0.19, 14.49], [2.74, 2.58, 14.93], [0.91, 1.46, 15.74], [0.92, 3.97, 16.0], [2.74, 0.82, 16.91], [2.74, 3.33, 17.19], [0.91, 2.2, 18.02], [0.91, 4.61, 18.41], [2.75, 1.12, 19.18], [2.74, 3.33, 19.51], [0.91, 6.2, 6.64], [0.91, 8.53, 6.79], [2.74, 4.98, 7.56], [2.74, 7.41, 7.91], [0.91, 6.3, 8.82], [0.91, 8.77, 9.09], [2.74, 5.61, 9.93], [2.74, 8.12, 10.21], [0.92, 7.02, 11.03], [0.91, 9.42, 11.46], [2.74, 5.75, 12.22], [2.74, 8.02, 12.51], [0.91, 6.37, 13.42], [0.91, 8.64, 13.7], [2.74, 4.97, 14.46], [2.74, 7.38, 14.89], [0.91, 6.26, 15.7], [0.91, 8.78, 15.96], [2.75, 5.61, 16.81], [2.74, 8.11, 17.11], [0.92, 7.0, 17.98], [0.92, 9.38, 18.3], [2.74, 5.83, 19.0], [2.75, 8.23, 19.38], [0.91, 11.0, 6.64], [0.91, 13.33, 6.79], [2.74, 9.78, 7.56], [2.74, 12.21, 7.91], [0.91, 11.1, 8.82], [0.91, 13.57, 9.09], [2.74, 10.41, 9.93], [2.74, 12.92, 10.21], [0.92, 11.82, 11.03], [0.91, 14.21, 11.46], [2.74, 10.55, 12.22], [2.74, 12.82, 12.51], [0.91, 11.17, 13.42], [0.91, 13.44, 13.7], [2.74, 9.78, 14.44], [2.74, 12.2, 14.91], [0.91, 11.09, 15.7], [0.91, 13.58, 16.03], [2.74, 10.42, 16.77], [2.75, 12.93, 17.23], [0.91, 11.77, 18.0], [0.92, 14.2, 18.48], [2.74, 10.56, 18.95], [2.74, 12.75, 19.55], [0.91, 14.01, 34.32], [0.91, 9.96, 34.08], [2.74, 12.06, 33.21], [0.91, 7.67, 32.13], [2.74, 9.75, 31.59], [0.91, 12.83, 31.16], [2.74, 0.3, 29.21], [2.75, 10.55, 28.89], [0.92, 12.64, 28.26], [2.74, 8.32, 27.09], [0.92, 10.4, 26.46], [2.74, 13.45, 26.14], [2.75, 8.14, 24.2], [0.91, 11.23, 23.83], [2.74, 13.32, 23.19], [0.92, 8.95, 22.07], [2.75, 11.03, 21.46], [0.92, 14.05, 21.01], [2.74, 6.81, 34.32], [2.74, 2.76, 34.08], [0.91, 4.86, 33.21], [2.74, 0.48, 32.13], [0.91, 2.55, 31.59], [2.74, 5.63, 31.16], [0.92, 7.5, 29.21], [0.92, 3.36, 28.89], [2.75, 5.44, 28.26], [0.91, 1.12, 27.09], [2.75, 3.2, 26.46], [0.91, 6.26, 26.14], [0.92, 0.96, 24.12], [2.75, 3.94, 23.75], [0.92, 6.04, 23.28], [2.75, 1.71, 21.97], [0.92, 3.86, 21.11], [2.75, 6.87, 21.38]], "relaxed_positions_A": [[0.91, 1.4, 6.64], [0.91, 3.73, 6.79], [2.74, 0.18, 7.56], [2.74, 2.61, 7.91], [0.91, 1.5, 8.82], [0.91, 3.97, 9.09], [2.74, 0.81, 9.93], [2.74, 3.32, 10.21], [0.92, 2.22, 11.03], [0.91, 4.62, 11.46], [2.74, 0.95, 12.22], [2.74, 3.22, 12.51], [0.91, 1.57, 13.42], [0.91, 3.84, 13.7], [2.74, 0.21, 14.51], [2.74, 2.6, 14.94], [0.91, 1.46, 15.75], [0.91, 3.97, 16.0], [2.74, 0.84, 16.94], [2.74, 3.33, 17.22], [0.91, 2.2, 18.07], [0.91, 4.6, 18.37], [2.74, 1.13, 19.24], [2.74, 3.37, 19.52], [0.91, 6.2, 6.64], [0.91, 8.53, 6.79], [2.74, 4.98, 7.56], [2.74, 7.41, 7.91], [0.91, 6.3, 8.82], [0.91, 8.77, 9.09], [2.74, 5.61, 9.93], [2.74, 8.12, 10.21], [0.92, 7.02, 11.03], [0.91, 9.42, 11.46], [2.74, 5.75, 12.22], [2.74, 8.02, 12.51], [0.91, 6.37, 13.42], [0.91, 8.64, 13.7], [2.74, 4.99, 14.48], [2.74, 7.4, 14.91], [0.91, 6.27, 15.72], [0.91, 8.78, 15.98], [2.74, 5.63, 16.83], [2.74, 8.12, 17.16], [0.91, 6.99, 18.04], [0.91, 9.38, 18.33], [2.74, 5.8, 19.04], [2.74, 8.21, 19.44], [0.91, 11.0, 6.64], [0.91, 13.33, 6.79], [2.74, 9.78, 7.56], [2.74, 12.21, 7.91], [0.91, 11.1, 8.82], [0.91, 13.57, 9.09], [2.74, 10.41, 9.93], [2.74, 12.92, 10.21], [0.92, 11.82, 11.03], [0.91, 14.21, 11.46], [2.74, 10.55, 12.22], [2.74, 12.82, 12.51], [0.91, 11.17, 13.42], [0.91, 13.44, 13.7], [2.74, 9.8, 14.46], [2.74, 12.22, 14.92], [0.91, 11.08, 15.71], [0.91, 13.57, 16.03], [2.74, 10.43, 16.79], [2.74, 12.96, 17.28], [0.91, 11.78, 18.03], [0.91, 14.19, 18.49], [2.74, 10.55, 18.97], [2.74, 12.75, 19.6], [0.91, 13.92, 34.42], [0.91, 9.87, 34.17], [2.74, 11.98, 33.3], [0.91, 7.59, 32.23], [2.74, 9.67, 31.69], [0.91, 12.75, 31.26], [2.75, 0.22, 29.31], [2.75, 10.47, 28.99], [0.92, 12.55, 28.36], [2.74, 8.23, 27.19], [0.92, 10.32, 26.55], [2.75, 13.37, 26.24], [2.74, 8.06, 24.25], [0.92, 11.14, 23.9], [2.74, 13.23, 23.27], [0.92, 8.88, 22.1], [2.74, 10.95, 21.49], [0.92, 14.0, 21.09], [2.74, 6.73, 34.42], [2.74, 2.68, 34.17], [0.91, 4.78, 33.3], [2.74, 0.39, 32.23], [0.91, 2.47, 31.69], [2.74, 5.55, 31.26], [0.92, 7.42, 29.31], [0.92, 3.27, 28.99], [2.75, 5.35, 28.36], [0.91, 1.04, 27.19], [2.75, 3.12, 26.55], [0.92, 6.17, 26.24], [0.92, 0.86, 24.2], [2.75, 3.87, 23.82], [0.92, 5.96, 23.33], [2.74, 1.64, 22.03], [0.92, 3.75, 21.18], [2.74, 6.81, 21.42]], "largest_force_eV_per_A": 0.049}, "notes_on_the_results": {"warnings": ["TaSb₂ has few states at its Fermi level, which its faces, strain or doping can therefore move, and it's calculated without spin–orbit coupling.", "Co₂Si relaxed to a volume 6% under that of the measured structure from which it started."]}, "run_times": ["structure search with the learned potential PET-MAD and D3 (108 atoms): 201 s on 16 vCPUs (AMD EPYC).", "r²SCAN+rVV10 relaxation of a slab in our DFT code, 3 runs (36 to 108 atoms): 74 to 372 s each on 16 vCPUs (AMD EPYC).", "r²SCAN+rVV10 single point of a slab in our DFT code (108 atoms): 292 s on 60 vCPUs (AMD EPYC).", "r²SCAN+rVV10 single point of a slab in our DFT code, 2 runs (36 to 72 atoms): 122 to 222 s each on 16 vCPUs (AMD EPYC)."]}